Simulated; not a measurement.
{"formula": "Cu6Fe2SnS8", "space_group": "P-4m2", "property": "Raman spectrum", "method": {"name": "harmonic modes at Γ, from force constants by displacements in r²SCAN", "program": "The DFT code, with our own scripts for the modes and their symmetries", "known_error": "In our tests on 11 magnets with a gap, ten of them with a U, half of 62 measured Raman lines were met within 1.2%, and nine in ten within 3.8%."}, "notes": ["Only a few kinds of bond are examined in naming a mode's motion, so it may also stretch others.", "The lines' areas aren't calculated.", "Scattering by magnons is left out.", "The values leave out spin–orbit coupling.", "The remaining notes are on the crystal's structure and ground state.", "r²SCAN can choose the wrong magnetic order, or give one to a crystal that really has none."], "caution": "Some of these results are doubtful; see the notes after them.", "values": {"lines_allowed_by_symmetry": 31, "strongest_line_cm-1": null, "strongest_line_percent_of_area": null, "strongest_line_efficiency_1e-9_per_cm_per_sr": null, "total_efficiency_1e-9_per_cm_per_sr": null, "lines": [{"frequency_cm-1": 69, "symmetry": "E", "kinetic_energy_and_motion": "Cu 51%, Sn 24%, S 19%"}, {"frequency_cm-1": 87, "symmetry": "B2", "kinetic_energy_and_motion": "Sn 45%, Cu 42%"}, {"frequency_cm-1": 88, "symmetry": "E", "kinetic_energy_and_motion": "Cu 93%"}, {"frequency_cm-1": 89, "symmetry": "E", "kinetic_energy_and_motion": "Cu 66%"}, {"frequency_cm-1": 91, "symmetry": "E", "kinetic_energy_and_motion": "Cu 61%, S 15%, Fe 15%"}, {"frequency_cm-1": 93, "symmetry": "B1", "kinetic_energy_and_motion": "Cu 81%, S 19%"}, {"frequency_cm-1": 96, "symmetry": "A1", "kinetic_energy_and_motion": "Cu 91%"}, {"frequency_cm-1": 105, "symmetry": "B2", "kinetic_energy_and_motion": "Cu 63%, S 16%"}, {"frequency_cm-1": 136, "symmetry": "E", "kinetic_energy_and_motion": "Cu 47%, Fe 33%, S 17%"}, {"frequency_cm-1": 138, "symmetry": "B2", "kinetic_energy_and_motion": "Cu 50%, Fe 39%"}, {"frequency_cm-1": 142, "symmetry": "A1", "kinetic_energy_and_motion": "Cu 98%"}, {"frequency_cm-1": 158, "symmetry": "E", "kinetic_energy_and_motion": "Cu 62%, Fe 18%"}, {"frequency_cm-1": 161, "symmetry": "B2", "kinetic_energy_and_motion": "Cu 80%, Sn 17%"}, {"frequency_cm-1": 171, "symmetry": "E", "kinetic_energy_and_motion": "Fe 52%, Cu 28%, S 18%"}, {"frequency_cm-1": 230, "symmetry": "B2", "kinetic_energy_and_motion": "Fe 65%, S 33%"}, {"frequency_cm-1": 240, "symmetry": "E", "kinetic_energy_and_motion": "S 82%, Cu 16%; stretches Cu–S"}, {"frequency_cm-1": 249, "symmetry": "B1", "kinetic_energy_and_motion": "S 83%, Cu 17%; stretches Cu–S"}, {"frequency_cm-1": 274, "symmetry": "B2", "kinetic_energy_and_motion": "S 76%, Cu 16%; stretches Cu–S"}, {"frequency_cm-1": 289, "symmetry": "A1", "kinetic_energy_and_motion": "S 97%"}, {"frequency_cm-1": 291, "symmetry": "E", "kinetic_energy_and_motion": "S 81%, Cu 19%; stretches Cu–S"}, {"frequency_cm-1": 293, "symmetry": "E", "kinetic_energy_and_motion": "S 89%; stretches Cu–S"}, {"frequency_cm-1": 299, "symmetry": "B1", "kinetic_energy_and_motion": "S 98%; stretches Cu–S"}, {"frequency_cm-1": 305, "symmetry": "E", "kinetic_energy_and_motion": "S 73%, Fe 24%; stretches Fe–S and Cu–S"}, {"frequency_cm-1": 305, "symmetry": "B2", "kinetic_energy_and_motion": "S 68%, Fe 30%; stretches Fe–S and Cu–S"}, {"frequency_cm-1": 312, "symmetry": "A1", "kinetic_energy_and_motion": "S 94%; stretches Cu–S"}, {"frequency_cm-1": 330, "symmetry": "A1", "kinetic_energy_and_motion": "S 98%"}, {"frequency_cm-1": 337, "symmetry": "E", "kinetic_energy_and_motion": "S 80%, Sn 19%"}, {"frequency_cm-1": 352, "symmetry": "B2", "kinetic_energy_and_motion": "S 79%"}, {"frequency_cm-1": 353, "symmetry": "A1", "kinetic_energy_and_motion": "S 100%; stretches Cu–S and Fe–S"}, {"frequency_cm-1": 354, "symmetry": "E", "kinetic_energy_and_motion": "S 67%, Fe 31%; stretches Fe–S"}, {"frequency_cm-1": 374, "symmetry": "B2", "kinetic_energy_and_motion": "S 73%, Fe 23%; stretches Fe–S"}], "optical_modes_by_where_symmetry_allows_them": {"Raman": "6A1 + 3B1", "Raman and infrared": "9B2 + 13E", "neither Raman nor infrared": "4A2"}}, "structure": {"cell": {"a": 7.555, "c": 5.341}, "sites": [["Cu", "2g", 0, 0.5, 0.5035], ["Cu", "4h", 0.2515, 0.2515, 0], ["Fe", "1a", 0, 0, 0], ["Fe", "1d", 0, 0, 0.5], ["Sn", "1c", 0.5, 0.5, 0.5], ["S", "4j", 0.2427, 0, 0.251], ["S", "4k", 0.2358, 0.5, 0.242]], "relaxed_in": "r²SCAN", "starting_structure": "a measured one from the Crystallography Open Database"}, "ground_state": {"method": "r²SCAN", "program": "dft", "energy_above_hull_meV_per_atom": 9, "magnetic_order": "ferrimagnetic"}, "notes_on_the_results": {"notes": ["Those differ slightly, which adds to the error of any difference between the runs, and can by itself fail a check.", "No program here can calculate the response to a field of this crystal in r²SCAN.", "A separate calculation of its harmonic spectrum, by frozen waves, found no imaginary mode at its own wavevectors.", "The remaining notes are on the crystal's structure and ground state.", "Calculated moments can open a gap as narrow as this crystal's in one that is really a metal, as r²SCAN's do in TaSe₂, though a real gap may also be wider."]}, "run_times": {"this_property": ["r²SCAN finite-difference Γ-point phonons with their ground state (17 atoms, 175 k-points, spin-polarised): 8.5 min on 16 vCPUs (AMD EPYC).", "r²SCAN finite-difference Γ-point phonons with their ground state (17 atoms, 504 k-points, spin-polarised): 59 min on 16 vCPUs (AMD EPYC).", "Together these used 18 vCPU-hours."]}}